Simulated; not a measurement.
{"material": "amorphous SiO₂/largely crystalline HfO₂ with an oxide layer of 50% In and 50% Nb", "family": "dipole layers between amorphous silica and largely crystalline hafnia", "design": {"dopant": "Nb", "codopant": "In", "share": 50}, "added_cations_1e14_per_cm2": {"In": 3.63, "Nb": 3.63}, "method": "Learned potentials made this structure. NEP89 quenched the two films, and PET-MAD relaxed them, and then, with every mass set to 25 u, melted the middle of the stack at 5000 K, held it at 3200 K for 4.5 ps, cooled it to 1400 K in 9 ps and then to 100 K, and relaxed it. r²SCAN at 500 eV (PAW, Γ point, dipole correction) then relaxed it for up to 12 steps, towards 0.12 eV/Å. Atoms tagged 0 stayed where the potentials put them, and those tagged 2 moved as one body. The undoped stacks' and crystalline oxides' values were calculated beforehand in the DFT code, with the same PAW files. A threshold shift is the vacuum step of a blank, which is the same stack with a layer of HfO₂, less this stack's.", "check_against_measurements": "This method missed its check: for six elements, differences between mean shifts were 0.32 V off, where 0.25 was allowed and predicting no change gives 0.44. That supports a large change's direction, and not its size. The other quantities are unchecked. No measured shift was compared for In. No measured shift was compared for Nb.", "limits": "There is no silicon channel, gate metal or fixed charge, and the layer was put at the interface by hand. The potentials have no explicit long-range electrostatics. PET-MAD's energies favour large dipoles more than r²SCAN's do, so it probably exaggerates differences between layers. The slab's free faces can set its gap. The melt's height is fixed by an assumed volume for each oxide, which the added thickness mostly repeats.", "note": "This is one small glass. Its step scatters from glass to glass by 0.6 to 1.2 V, depending on the layer, so only the mean of many is a prediction. A state's shares are as the DFT code divides it among the atoms, and another division would give other shares.", "zero_of_the_shifts": "The blank only adds HfO₂ to HfO₂, which should shift nothing, yet its vacuum step lies 0.26 ± 0.05 V from that of the stack with no layer, for an unknown cause. So the zero of these shifts is unsure by about that much, and those from the blank were mostly more negative than the measured ones. This layer's mean shift is negative from the blank and positive from the stack with no layer, so the calculation doesn't show which way it moves a threshold.", "threshold_shift_of_all_cells_V": {"mean": -0.036, "standard_error": 0.068, "cells": 126, "mean_from_the_stack_with_no_layer": 0.229}, "r2SCAN": {"vacuum_step_hafnia_less_silica_eV": -2.225, "slab_gap_eV": 2.683, "highest_filled_state_shares": {"O": 0.95, "Si": 0.04, "Hf": 0.0, "In": 0.01, "Nb": 0.0}, "lowest_empty_state_shares": {"O": 0.47, "Si": 0.04, "Hf": 0.0, "In": 0.43, "Nb": 0.05}, "threshold_shift_V": 0.319, "largest_force_left_eV_per_angstrom": 0.07, "dopants": {"In": {"effective_coordination_number": 4.4, "oxygen_bond_angstrom": 2.113, "share_of_its_oxygens_on_Si": 0.63, "share_of_its_oxygens_on_Hf": 0.37}, "Nb": {"effective_coordination_number": 4.9, "oxygen_bond_angstrom": 1.936, "share_of_its_oxygens_on_Si": 0.41, "share_of_its_oxygens_on_Hf": 0.5}}, "Si_O_Si_bridges": 39, "oxygens_on_one_Si": 18, "O_O_bonds": 0}, "structure_from_the_learned_potentials": {"cell_angstrom": [10.5, 10.5, 30.0], "elements": "O O O O O Si O Si O O O O Si O Si O Si O Si O O O O Si O Si Si Si O Si O O O Si O Si Si O Si Si O O Si O O Si O Si O O O O O O O Si Si O O O O Si O O O O O O Si O O Si O Hf O O O O Hf Hf O O Hf O O Hf O O Hf O Hf O O O O O Hf O Hf O O O O O O O Hf O O O Hf Hf Hf O O Hf O Hf Hf O O O Hf Hf Hf O O O O O O Hf Hf Hf O O Hf O O O O O O Hf In O In In O O O O O O O In Nb Nb O O Nb O O O Nb O O O", "tags": "000101110101011001100000000101101110000000101101110011000101111110111101122221211211221121212222121122221221211221121212221111222112111211111212111111111111111111111111", "positions_angstrom": [[1.98, 3.914, 8.214], [7.871, 2.614, 8.332], [5.545, 5.747, 6.836], [5.66, 8.462, 10.854], [4.013, 0.08, 6.256], [0.761, 3.77, 13.83], [3.508, 4.85, 10.806], [2.099, 5.4, 11.414], [9.98, 6.447, 5.454], [6.77, 6.892, 13.874], [4.756, 4.007, 8.603], [7.627, 1.842, 13.258], [0.583, 4.335, 8.943], [6.126, 1.253, 11.322], [2.508, 0.108, 12.08], [0.914, 9.46, 9.193], [7.845, 2.907, 6.717], [1.651, 4.504, 12.716], [2.075, 10.462, 9.769], [8.814, 4.104, 6.196], [8.344, 1.584, 5.881], [6.611, 7.559, 8.513], [1.002, 4.284, 5.8], [5.262, 9.753, 6.872], [1.362, 9.98, 6.68], [8.335, 0.04, 6.404], [10.143, 5.045, 6.294], [7.637, 0.871, 11.828], [5.351, 8.254, 6.248], [2.511, 7.96, 13.152], [9.724, 3.431, 13.438], [2.798, 0.661, 8.507], [7.043, 2.068, 18.904], [5.935, 0.895, 15.766], [7.953, 9.887, 12.29], [9.176, 7.733, 6.092], [5.084, 4.227, 7.034], [10.095, 8.07, 7.389], [2.203, 3.553, 6.626], [0.196, 9.522, 7.745], [6.27, 3.27, 6.466], [4.989, 9.603, 8.459], [7.32, 5.055, 11.218], [9.394, 0.018, 7.659], [8.671, 1.384, 10.666], [4.598, 5.296, 9.658], [2.123, 1.965, 6.321], [4.314, 9.149, 15.035], [1.902, 1.682, 16.96], [4.26, 6.851, 9.194], [6.756, 10.362, 6.743], [8.835, 9.25, 5.475], [1.751, 9.406, 12.922], [3.27, 10.392, 15.412], [10.26, 2.956, 9.116], [2.582, 0.539, 6.908], [6.294, 7.138, 6.966], [3.19, 9.798, 10.787], [7.734, 7.048, 6.285], [4.019, 8.522, 13.534], [7.347, 4.44, 14.947], [6.315, 5.379, 13.966], [4.788, 5.194, 14.423], [2.313, 6.952, 11.876], [1.492, 0.9, 11.021], [10.331, 5.324, 7.897], [6.073, 5.367, 10.271], [0.941, 5.153, 10.304], [8.75, 2.675, 9.685], [8.258, 3.913, 10.596], [3.7, 4.014, 6.218], [5.324, 8.187, 9.341], [3.672, 2.129, 19.028], [1.84, 7.268, 23.018], [5.338, 0.585, 24.546], [0.09, 0.898, 22.72], [5.337, 3.392, 24.484], [9.245, 7.002, 17.001], [8.841, 2.018, 23.013], [8.837, 6.201, 19.115], [7.222, 4.97, 18.854], [1.838, 0.585, 24.541], [1.757, 6.176, 19.186], [1.384, 2.302, 14.239], [5.341, 8.645, 24.492], [5.341, 7.269, 23.023], [1.809, 10.095, 20.7], [0.161, 2.314, 18.711], [3.591, 9.934, 24.118], [1.838, 7.566, 20.859], [0.092, 9.936, 24.116], [8.879, 7.447, 20.882], [3.589, 0.899, 22.726], [8.84, 5.832, 24.543], [5.335, 5.831, 24.546], [7.094, 8.677, 22.541], [1.906, 0.912, 19.124], [0.09, 6.151, 22.724], [7.181, 3.546, 20.392], [5.359, 7.603, 20.855], [1.838, 5.832, 24.539], [3.589, 6.152, 22.723], [1.836, 3.392, 24.479], [7.089, 6.153, 22.731], [8.846, 2.363, 20.887], [3.583, 3.422, 22.529], [0.087, 4.681, 24.108], [5.384, 2.266, 20.845], [0.089, 8.672, 22.538], [2.518, 4.241, 18.606], [0.012, 3.576, 20.414], [3.586, 4.682, 24.11], [5.338, 2.017, 23.017], [8.904, 4.826, 20.642], [10.492, 4.912, 18.629], [7.091, 9.935, 24.122], [5.128, 4.76, 20.319], [1.838, 2.017, 23.01], [7.279, 8.819, 20.473], [1.843, 8.643, 24.487], [8.838, 3.393, 24.482], [0.085, 3.423, 22.525], [3.568, 8.727, 20.397], [5.53, 6.251, 19.034], [0.122, 8.993, 20.47], [8.54, 10.093, 17.307], [7.088, 3.426, 22.531], [7.09, 0.903, 22.732], [8.841, 8.644, 24.495], [9.564, 2.821, 16.246], [1.832, 6.008, 17.023], [7.088, 4.682, 24.115], [3.692, 5.964, 15.916], [3.428, 3.65, 20.405], [0.542, 9.981, 18.491], [8.844, 0.586, 24.543], [1.192, 3.756, 17.147], [1.737, 4.882, 20.787], [7.187, 7.56, 18.893], [5.731, 10.12, 20.254], [4.959, 2.0, 14.953], [3.598, 8.675, 22.536], [3.562, 7.164, 19.061], [8.841, 7.271, 23.023], [7.13, 8.036, 12.168], [0.589, 4.662, 15.202], [8.785, 1.581, 17.815], [0.403, 6.724, 15.618], [3.617, 10.197, 18.976], [2.074, 7.042, 14.431], [5.417, 0.766, 17.284], [8.875, 9.948, 20.202], [8.16, 6.352, 11.556], [2.937, 3.675, 15.874], [4.906, 5.558, 17.337], [5.269, 2.17, 12.847], [5.256, 1.07, 19.162], [2.86, 1.799, 15.322], [7.4, 1.571, 15.848], [0.26, 8.859, 15.773], [9.892, 8.862, 17.344], [1.78, 2.246, 20.797], [4.24, 7.898, 16.032], [3.399, 1.152, 12.975], [8.387, 2.927, 14.711], [5.764, 9.962, 15.013], [6.49, 4.429, 12.582], [0.107, 7.563, 18.967]]}, "structure_after_r2SCAN": {"cell_angstrom": [10.5, 10.5, 30.0], "elements": "O O O O O Si O Si O O O O Si O Si O Si O Si O O O O Si O Si Si Si O Si O O O Si O Si Si O Si Si O O Si O O Si O Si O O O O O O O Si Si O O O O Si O O O O O O Si O O Si O Hf O O O O Hf Hf O O Hf O O Hf O O Hf O Hf O O O O O Hf O Hf O O O O O O O Hf O O O Hf Hf Hf O O Hf O Hf Hf O O O Hf Hf Hf O O O O O O Hf Hf Hf O O Hf O O O O O O Hf In O In In O O O O O O O In Nb Nb O O Nb O O O Nb O O O", "tags": "000101110101011001100000000101101110000000101101110011000101111110111101122221211211221121212222121122221221211221121212221111222112111211111212111111111111111111111111", "positions_angstrom": [[1.98, 3.914, 8.214], [7.871, 2.614, 8.332], [5.545, 5.747, 6.836], [5.69, 8.444, 10.85], [4.013, 0.08, 6.256], [0.864, 3.642, 13.724], [3.561, 4.841, 10.79], [2.143, 5.372, 11.374], [9.98, 6.447, 5.454], [6.786, 6.781, 13.822], [4.756, 4.007, 8.603], [7.741, 1.776, 13.147], [0.583, 4.335, 8.943], [6.177, 1.144, 11.282], [2.575, 0.08, 12.045], [0.914, 9.46, 9.193], [7.845, 2.907, 6.717], [1.762, 4.432, 12.66], [2.084, 10.447, 9.758], [8.814, 4.104, 6.196], [8.344, 1.584, 5.881], [6.611, 7.559, 8.513], [1.002, 4.284, 5.8], [5.262, 9.753, 6.872], [1.362, 9.98, 6.68], [8.335, 0.04, 6.404], [10.143, 5.045, 6.294], [7.695, 0.766, 11.752], [5.351, 8.254, 6.248], [2.611, 7.917, 13.088], [9.811, 3.403, 13.328], [2.798, 0.661, 8.507], [7.167, 1.867, 18.726], [6.085, 0.76, 15.588], [8.036, 9.791, 12.226], [9.176, 7.733, 6.092], [5.084, 4.227, 7.034], [10.095, 8.07, 7.389], [2.203, 3.553, 6.626], [0.196, 9.522, 7.745], [6.27, 3.27, 6.466], [4.989, 9.603, 8.459], [7.347, 4.999, 11.167], [9.394, 0.018, 7.659], [8.717, 1.297, 10.589], [4.627, 5.308, 9.637], [2.123, 1.965, 6.321], [4.492, 9.035, 14.903], [2.029, 1.493, 16.787], [4.268, 6.858, 9.195], [6.756, 10.362, 6.743], [8.835, 9.25, 5.475], [1.867, 9.379, 12.924], [3.452, 10.251, 15.306], [10.26, 2.956, 9.116], [2.582, 0.539, 6.908], [6.294, 7.138, 6.966], [3.218, 9.765, 10.744], [7.734, 7.048, 6.285], [4.147, 8.414, 13.414], [7.412, 4.327, 14.851], [6.368, 5.259, 13.904], [4.828, 5.04, 14.298], [2.322, 6.928, 11.823], [1.534, 0.88, 11.026], [10.331, 5.324, 7.897], [6.114, 5.372, 10.23], [0.956, 5.144, 10.299], [8.768, 2.622, 9.663], [8.268, 3.835, 10.596], [3.7, 4.014, 6.218], [5.331, 8.194, 9.336], [3.823, 1.919, 18.819], [1.989, 7.029, 22.823], [5.487, 0.346, 24.35], [0.239, 0.66, 22.524], [5.486, 3.153, 24.288], [9.36, 6.79, 16.853], [8.99, 1.779, 22.818], [8.978, 5.979, 18.922], [7.365, 4.751, 18.675], [1.987, 0.347, 24.345], [1.898, 5.975, 19.017], [1.448, 2.166, 14.107], [5.49, 8.406, 24.296], [5.49, 7.03, 22.827], [1.966, 9.869, 20.5], [0.299, 2.112, 18.528], [3.74, 9.695, 23.922], [1.985, 7.347, 20.676], [0.241, 9.697, 23.92], [9.013, 7.212, 20.691], [3.738, 0.661, 22.53], [8.989, 5.594, 24.348], [5.484, 5.593, 24.35], [7.243, 8.438, 22.345], [2.046, 0.693, 18.913], [0.239, 5.913, 22.528], [7.32, 3.32, 20.201], [5.514, 7.363, 20.669], [1.987, 5.593, 24.343], [3.738, 5.914, 22.528], [1.985, 3.154, 24.283], [7.238, 5.914, 22.535], [8.993, 2.131, 20.69], [3.732, 3.183, 22.333], [0.236, 4.442, 23.912], [5.524, 2.023, 20.659], [0.238, 8.434, 22.342], [2.662, 4.037, 18.424], [0.157, 3.356, 20.229], [3.735, 4.443, 23.914], [5.488, 1.779, 22.821], [9.048, 4.594, 20.45], [10.648, 4.711, 18.457], [7.24, 9.696, 23.926], [5.27, 4.526, 20.123], [1.988, 1.778, 22.814], [7.42, 8.592, 20.284], [1.992, 8.404, 24.292], [8.987, 3.155, 24.286], [0.234, 3.184, 22.329], [3.728, 8.52, 20.198], [5.684, 6.032, 18.855], [0.275, 8.78, 20.288], [8.607, 9.918, 17.176], [7.237, 3.188, 22.335], [7.239, 0.664, 22.536], [8.99, 8.406, 24.3], [9.691, 2.686, 16.106], [1.999, 5.874, 16.887], [7.237, 4.444, 23.919], [3.817, 5.905, 15.794], [3.566, 3.425, 20.208], [0.646, 9.792, 18.309], [8.994, 0.347, 24.347], [1.333, 3.531, 16.982], [1.889, 4.662, 20.614], [7.331, 7.346, 18.698], [5.852, 9.871, 20.049], [5.105, 1.874, 14.815], [3.747, 8.437, 22.34], [3.712, 6.966, 18.881], [8.99, 7.033, 22.828], [7.159, 7.967, 12.14], [0.732, 4.516, 15.111], [8.918, 1.402, 17.638], [0.535, 6.558, 15.506], [3.751, 9.984, 18.772], [2.221, 6.988, 14.375], [5.566, 0.561, 17.101], [9.017, 9.716, 20.039], [8.196, 6.273, 11.563], [3.077, 3.475, 15.712], [5.058, 5.38, 17.152], [5.364, 2.248, 12.712], [5.391, 0.849, 18.969], [3.001, 1.656, 15.124], [7.548, 1.431, 15.71], [0.299, 8.7, 15.621], [9.954, 8.684, 17.195], [1.931, 2.015, 20.6], [4.464, 7.789, 15.911], [3.498, 1.124, 12.919], [8.492, 2.829, 14.588], [5.944, 9.832, 14.821], [6.493, 4.32, 12.498], [0.251, 7.367, 18.786]]}, "run_times": ["melt and quench of 2 cells with the learned potential PET-MAD, 64 runs (168 atoms): 4,223 to 6,777 s each on 4 vCPUs (AMD EPYC).", "r²SCAN relaxation, 127 runs (168 atoms): 143 to 1,041 s each on 16 vCPUs (AMD EPYC, Intel Xeon).", "HSE06 single point, 4 runs (168 atoms): 606 to 761 s each on 16 vCPUs (AMD EPYC, Intel Xeon)."]}